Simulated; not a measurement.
{"material": "amorphous Si₆₃Al₂₁Y₁₀B₆ oxynitride with 46% N", "family": "silicate glasses and oxynitrides", "design": {"base": "Si", "second": "Y", "second_percent": 10, "third": "B", "third_percent": 6, "fourth": "Al", "fourth_percent": 21, "nitrogen": 46}, "nominal_atomic_percent": {"Al": 8.48, "B": 2.42, "N": 27.42, "O": 32.19, "Si": 25.45, "Y": 4.04}, "method": "One cell of this glass, which learned potentials quenched from the melt and DFT then relaxed. One cell's values scatter about the glass's. Springs kept the hot anions from pairing. So fast a quench leaves more disorder than a real glass has, and the composition may really crystallise or unmix. VASP then calculated the cells in r²SCAN+rVV10 at one k-point, without spin. A cell counts as relaxed if no force is over 0.15 eV/Å. A learned potential proposes how the ions follow a strain or a field, and directions in which it slides are pinned. That can leave one cell's modulus a fifth too high. The moduli are Voigt's averages, an upper bound. Neighbours are counted within 1.32 times the cation's usual distance to its three nearest anions, and their means are over the cations. The mean bond length averages each kind of bond's median. The formation energy is from the elements' crystals and molecules, whose runs had their own cutoff and k-meshes, with no correction. The electrons' responses are plain r²SCAN's. The spectrum is of independent electrons on a finer mesh, with the empty bands raised by HSE06's shift. Tauc's line is fitted where α is 30,000 to 200,000 per cm, and no gap is given where it ends well below the cells' lowest transitions. The index is at 633 nm, from ε∞ in a finite field, with that spectrum's dispersion.", "check_against_measurements": {"summary": "Against measurements on dense films and bulk glasses of oxides and oxynitrides, this method's mean error, and its root-mean-square error in a change, were: density 1% low and 5% (45 cases); Young's modulus 18% low and 21% (29 cases); index 1% high and 3% (34 cases); dielectric constant κ 3% low and 37% (76 cases); Tauc gap 13% low and 23% (31 cases, and 1 with no value). Over amorphous materials of all sorts, they were 1% high and 2% for 50 bond lengths, and 1% high and 13% for 53 coordination numbers. No formation energy or thermal conductivity was compared.", "properties": {"density": {"bar": "met", "least_change_taken_as_resolved": "12%"}, "Young's modulus": {"bar": "missed, with an error in a change of 21% (23% among films), against a bar of 11% and 64% for predicting no change", "least_change_taken_as_resolved": "26%"}, "refractive index": {"bar": "missed, with an error in a change of 4.1% among films, against a bar of 3.5% and 19% for predicting no change", "least_change_taken_as_resolved": "7%"}, "dielectric constant κ": {"bar": "missed, with an error in a change of 37% (45% among films), against a bar of 15% and 90% for predicting no change", "least_change_taken_as_resolved": "45%"}, "Tauc gap": {"bar": "missed, with an error in a change of 23%, against a bar of 9% and 39% for predicting no change", "least_change_taken_as_resolved": "26%"}, "mean bond length": {"bar": "missed, with an error in a change of 2.7% among films, against a bar of 2% and 22% for predicting no change", "least_change_taken_as_resolved": "4%"}, "mean coordination number": {"bar": "missed, with an error in a change of 13% (15% among films), against a bar of 10% and 69% for predicting no change", "least_change_taken_as_resolved": "17%"}}}, "caution": "Some of these results are doubtful; see the notes after them.", "atoms_in_the_cell": {"Al": 8, "B": 3, "N": 27, "O": 32, "Si": 25, "Y": 4}, "density_g_per_cm3": 3.297, "youngs_modulus_gpa": 170.874, "mean_coordination": 4.475, "mean_bond_length_angstrom": 1.85, "formation_energy_ev_per_atom": -2.144, "bulk_modulus_gpa": 115.759, "shear_modulus_gpa": 68.133, "failures": [], "structure_from_the_learned_potential": {"cubic_cell_side_angstrom": 10.36, "positions_angstrom": {"Al": [[5.572, 9.056, 1.502], [6.754, 0.708, 4.875], [0.256, 6.782, 9.357], [2.161, 8.49, 7.561], [6.009, 3.161, 7.816], [4.989, 4.169, 0.668], [2.41, 4.709, 5.529], [3.652, 7.047, 5.5]], "B": [[7.512, 5.588, 3.853], [0.928, 7.528, 5.412], [6.677, 8.685, 9.223]], "N": [[7.011, 1.707, 8.554], [9.916, 2.698, 3.825], [6.571, 9.685, 10.278], [4.687, 3.014, 2.133], [7.188, 1.53, 3.191], [0.785, 0.151, 4.817], [6.864, 4.742, 7.992], [6.879, 7.273, 9.504], [3.266, 3.289, 4.672], [9.237, 5.992, 8.381], [4.309, 0.957, 9.727], [4.29, 2.353, 7.259], [6.779, 9.24, 5.125], [1.938, 9.195, 2.729], [2.13, 8.209, 5.828], [1.725, 0.029, 0.012], [0.936, 5.301, 10.217], [2.221, 1.523, 2.823], [8.037, 4.294, 3.39], [7.089, 6.868, 6.699], [3.916, 8.677, 0.536], [9.641, 2.816, 8.377], [0.656, 7.547, 4.002], [8.147, 6.878, 3.599], [5.59, 7.118, 1.647], [0.049, 5.41, 2.463], [0.98, 4.493, 6.856]], "O": [[6.403, 5.565, 4.651], [0.114, 0.468, 2.277], [3.821, 7.935, 3.824], [9.881, 8.314, 1.973], [8.614, 4.823, 5.984], [1.797, 7.122, 8.532], [4.944, 0.227, 2.361], [3.558, 5.593, 6.595], [2.128, 2.88, 8.807], [9.141, 0.505, 6.987], [7.127, 9.106, 2.442], [9.363, 0.481, 9.589], [4.702, 8.17, 6.312], [3.971, 5.639, 0.174], [5.908, 3.636, 5.98], [5.027, 1.247, 4.973], [7.784, 2.003, 5.536], [0.043, 6.909, 6.242], [2.57, 5.992, 4.321], [9.378, 3.09, 1.267], [2.294, 4.062, 2.051], [6.537, 1.72, 0.755], [10.17, 8.411, 9.761], [8.44, 6.394, 1.041], [2.496, 6.669, 1.835], [6.602, 4.843, 0.487], [6.574, 9.148, 7.92], [9.051, 9.475, 3.953], [4.577, 3.503, 9.43], [1.159, 1.769, 6.72], [0.827, 9.785, 7.782], [3.362, 9.415, 8.305]], "Si": [[0.313, 0.419, 6.453], [7.507, 6.313, 8.235], [6.063, 0.871, 9.742], [6.82, 6.474, 0.688], [9.551, 3.94, 2.631], [9.372, 6.808, 2.388], [6.933, 5.157, 6.192], [5.743, 1.672, 2.237], [3.177, 3.014, 2.949], [4.023, 7.068, 0.987], [1.423, 5.286, 1.435], [2.29, 7.453, 3.339], [8.69, 1.431, 8.281], [6.293, 8.336, 6.498], [3.367, 9.855, 9.828], [4.548, 2.686, 5.646], [9.858, 5.484, 6.82], [0.331, 9.861, 9.431], [3.677, 2.253, 8.777], [0.798, 3.003, 7.713], [7.697, 8.538, 3.879], [8.133, 2.699, 4.126], [0.222, 9.096, 3.385], [1.741, 0.18, 1.73], [0.644, 1.434, 3.662]], "Y": [[8.789, 4.215, 9.902], [3.354, 9.986, 4.474], [2.8, 5.209, 8.653], [8.333, 0.274, 1.465]]}}, "structure_relaxed_by_dft": {"cubic_cell_side_angstrom": 10.342, "positions_angstrom": {"Al": [[5.552, 9.025, 1.513], [6.762, 0.735, 4.91], [0.279, 6.753, 9.311], [2.149, 8.456, 7.472], [5.968, 3.167, 7.86], [5.028, 4.16, 0.677], [2.377, 4.704, 5.495], [3.622, 7.026, 5.423]], "B": [[7.502, 5.592, 3.859], [0.857, 7.483, 5.313], [6.661, 8.648, 9.237]], "N": [[6.988, 1.693, 8.548], [9.929, 2.734, 3.84], [6.564, 9.647, 10.285], [4.718, 3.009, 2.141], [7.2, 1.52, 3.215], [0.768, 0.166, 4.794], [6.861, 4.726, 8.006], [6.906, 7.25, 9.525], [3.26, 3.3, 4.648], [9.225, 5.989, 8.344], [4.302, 0.93, 9.716], [4.243, 2.381, 7.258], [6.763, 9.25, 5.167], [1.94, 9.191, 2.721], [2.07, 8.169, 5.723], [1.724, 0.028, 10.339], [0.942, 5.273, 10.169], [2.246, 1.536, 2.809], [8.035, 4.304, 3.391], [6.981, 6.848, 6.716], [3.916, 8.64, 0.51], [9.627, 2.802, 8.382], [0.561, 7.551, 3.89], [8.152, 6.886, 3.66], [5.591, 7.086, 1.655], [0.097, 5.412, 2.467], [0.974, 4.462, 6.842]], "O": [[6.375, 5.555, 4.642], [0.131, 0.493, 2.3], [3.823, 7.88, 3.747], [9.795, 8.424, 1.961], [8.566, 4.794, 5.978], [1.798, 7.077, 8.437], [4.924, 0.223, 2.384], [3.551, 5.593, 6.535], [2.122, 2.871, 8.833], [9.114, 0.503, 6.969], [7.065, 9.078, 2.49], [9.335, 0.445, 9.564], [4.628, 8.214, 6.227], [3.986, 5.609, 0.158], [5.874, 3.655, 6.01], [5.029, 1.266, 4.982], [7.778, 2.052, 5.558], [10.341, 6.843, 6.143], [2.486, 5.991, 4.281], [9.396, 3.09, 1.271], [2.333, 4.056, 2.006], [6.549, 1.69, 0.775], [10.194, 8.369, 9.748], [8.474, 6.401, 1.135], [2.479, 6.664, 1.787], [6.643, 4.83, 0.509], [6.492, 9.117, 7.938], [9.005, 9.509, 3.975], [4.633, 3.456, 9.428], [1.174, 1.744, 6.732], [0.805, 9.728, 7.737], [3.321, 9.393, 8.257]], "Si": [[0.304, 0.412, 6.43], [7.487, 6.301, 8.231], [6.065, 0.853, 9.742], [6.869, 6.463, 0.743], [9.55, 3.963, 2.626], [9.451, 6.871, 2.501], [6.881, 5.13, 6.197], [5.767, 1.661, 2.257], [3.198, 3.016, 2.928], [4.037, 7.036, 0.977], [1.431, 5.264, 1.408], [2.252, 7.467, 3.282], [8.664, 1.424, 8.272], [6.223, 8.335, 6.503], [3.361, 9.813, 9.789], [4.524, 2.703, 5.651], [9.825, 5.441, 6.797], [0.336, 9.827, 9.4], [3.669, 2.232, 8.784], [0.803, 2.98, 7.721], [7.669, 8.533, 3.92], [8.141, 2.715, 4.132], [0.205, 9.183, 3.377], [1.759, 0.197, 1.716], [0.68, 1.476, 3.666]], "Y": [[8.796, 4.218, 9.903], [3.442, 9.945, 4.429], [2.823, 5.185, 8.61], [8.345, 0.178, 1.488]]}}, "notes_on_the_results": {"known_limit": "Over the 6 cells of amorphous Si₆₃Al₂₁Y₁₀B₆ oxynitride with 46% N, 4 of the 15 B atoms have only two neighbours. The learned potential's fast quench often leaves such atoms, so boron's coordination here, and the properties that depend on it, needn't be a real glass's."}, "run_times": ["melt and quench on the learned potential PET-MAD-S 1.6 (with VASP's single points, to correct its pressure), 6 runs (99 to 104 atoms): 4,970 to 6,312 s each on 4 vCPUs (AMD EPYC).", "r²SCAN+rVV10 relaxation in VASP, 6 runs (99 to 104 atoms): 220 to 510 s each on 16 vCPUs (AMD EPYC, Intel Xeon).", "r²SCAN response to a field in VASP, 4 runs (99 to 104 atoms): 779 to 1,923 s each on 16 vCPUs (AMD EPYC, Intel Xeon).", "r²SCAN+rVV10 force constants in VASP, 4 runs (99 to 104 atoms): 449 to 936 s each on 16 vCPUs (AMD EPYC).", "r²SCAN+rVV10 elastic constants in VASP, 6 runs (99 to 104 atoms): 577 to 1,090 s each on 16 vCPUs (AMD EPYC, Intel Xeon).", "HSE06 levels in VASP, 4 runs (99 to 104 atoms): 141 to 313 s each on 16 vCPUs (AMD EPYC).", "r²SCAN optical spectrum in VASP, 4 runs (99 to 104 atoms): 543 to 1,032 s each on 16 vCPUs (AMD EPYC)."]}